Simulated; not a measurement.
{"formula": "CsV2WO8", "space_group": "P-3m1", "property": "optical response and colour of a metal", "method": {"name": "r²SCAN+U (U = 1 eV on V and 3 eV on W)", "program": "dft", "known_error": "In our tests on 21 metals, its reflectance near 633 nm missed the measured one by 4 percentage points in the median, but by 19 to 28 in copper, TiN and AuAl₂, and in an earlier test by 38 in VN."}, "notes": ["The spectrum is that of independent particles, without local fields or spin–orbit coupling. The free electrons' damping isn't calculated, but taken as 0.1 eV. The transitions between bands are smeared by 0.1 eV, and their lifetimes, which would smooth peaks and dips, are left out.", "A reflectance is a flat surface's at normal incidence, and the colour is that of its mirror reflection in daylight. They and ε are means over polarisations. The film is free-standing and has that mean ε, and the sunlight is AM1.5G. The sphere is far smaller than the wavelength, and a value for a range is a mean over photon energy. The dip is the lowest clear local minimum from 390 to 750 nm, and its place is only rough.", "These are the figures of the magnetic order that is given, and can change much with that order. The plasma energy and colour can be far off if the moments are false.", "The lowest plasmon is taken as the first energy at which ε₁ rises through zero with an ε₂ under 2, or under 5 if that zero is sharp. The strongest peak of energy loss can lie far higher.", "The remaining notes are on the crystal's structure and ground state.", "The magnetic orders were compared without spin–orbit coupling, which is strong on W, and can change which is lowest.", "r²SCAN+U can choose the wrong magnetic order, or give one to a crystal that really has none.", "A U can give moments to a compound with one d electron that really has none, as it does the metal SrVO₃, and VO₂, whose ions really pair."], "caution": "The crystal's structure or ground state is in some doubt; see the notes after the results.", "values": {"unscreened_plasma_energy_of_free_electrons_eV": 1.49, "least_unscreened_plasma_energy_over_polarisations_eV": 0.14, "polarisation_of_plasmon_and_onset": "across c", "lowest_plasmon_eV": 1.03, "interband_onset_eV": null, "width_of_clear_window_above_plasmon_eV": 0.0, "reflectance_percent": {"450 nm": 12, "550 nm": 8, "633 nm": 6, "650 nm": 6}, "permittivity_at_633_nm": {"ε1": 2.4, "ε2": 0.98}, "dip_in_reflectance": {"wavelength_nm": 600, "reflectance_percent": 5}, "interband_ε2": {"0.5 eV": 12, "0.75 eV": 1.9, "1 eV": 0.99, "1.25 eV": 2.3, "1.5 eV": 2.8, "2 eV": 0.85, "3 eV": 0.31, "5 eV": 3.5}, "colour_CIELAB": {"L*": 33, "a*": -1, "b*": -14, "C*": 14}, "sunlight_absorbed_by_an_opaque_piece_percent": 83, "daylight_through_a_10_nm_film_percent": 96, "width_of_hyperbolic_range_eV": 0.32, "absorption_of_a_small_sphere_in_water_um2_per_um3": {"400 to 700 nm": 2.2, "700 to 1350 nm": 9.6}, "mean_interband_ε2_from_800_to_2500_nm": 2.7}, "structure": {"cell": {"a": 5.57, "c": 8.205}, "sites": [["Cs", "1a", 0, 0, 0], ["V", "2d", "1/3", "2/3", 0.2907], ["W", "1b", 0, 0, 0.5], ["O", "2d", "1/3", "2/3", 0.0937], ["O", "6i", 0.1618, 0.8382, 0.3626]], "relaxed_in": "r²SCAN+U (U = 1 eV on V and 3 eV on W)", "starting_structure": "a calculated one from the Alexandria database"}, "ground_state": {"method": "r²SCAN+U", "program": "dft", "energy_above_hull_meV_per_atom": 45, "magnetic_order": "ferromagnetic", "kind_of_order_is_decided_in_this_method": false}, "notes_on_the_results": {"notes": ["The free electrons' plasma energy is 1.49 eV (1.8 across c and 0.1 along c). The plasmon is given for light polarised across c, where the crystal conducts best. With the transitions between bands, the lowest plasmon lies at 1.03 eV, where that polarisation's ε₁ rises through zero and ε₂, with the free electrons' part, is 1.6. By axis, the lowest plasmons are: 1.03 eV across c and none under 8 eV along c.", "Up to 8 eV, the mean ε₂ of the transitions between bands has local peaks of 13 at 0.5 eV, 2.9 at 1.5 eV, 5.7 at 4.7 eV and 3.4 at 7.0 eV. For light polarised across c, the ε₂ of the transitions between bands is already over 1 at 0.3 eV, the lowest energy that is looked at, so no onset is given. But it falls under 1 higher up. Counting only energies below 5 eV, it stays there longest from 1.78 eV, and that stretch ends at 3.51 eV. It is over 1 at the plasmon, so no clear window, in which it would stay under 1, opens there.", "At 633 nm, by axis, ε is 1.8 + 0.40i across c and 3.4 + 2.1i along c. Depending on the polarisation, it reflects 3% across c and 13% along c, a contrast of 10 points.", "Between 0.5 and 5 eV, a small sphere of it in water absorbs with its most prominent peak at 0.85 eV, where its cross-section for each volume is 26 μm² per μm³ and ε is −3.0 + 2.3i for the polarisation that absorbs most. By 5 eV that cross-section has risen further, to 46. The sphere's plasmon needs ε₁ near −3.5 and a small ε₂.", "From 0.58 eV to 0.90 eV the crystal is hyperbolic: ε₁ is negative for one polarisation and positive for another, and in both larger in size than ε₂. The loss matters least at 0.72 eV, where ε is −6.8 + 4.1i across c and 5.9 + 0.22i along c. Its lower end is set by the negative ε₁, and just beyond it ε is −12 + 13i across c. Its upper end is set by the negative ε₁, and just beyond it ε is −1.8 + 1.9i across c.", "The remaining notes are on the crystal's structure and ground state.", "The magnetic order is undecided, since the lowest states are too close to rank with confidence.", "The V and W ions lie on a symmetry axis and, by a rough count from the net moment, may have their d level partly filled, and no run started from a Jahn–Teller distortion that alternates from ion to ion. So r²SCAN+U could have missed a gap that needs such a distortion, or an order of the orbitals or charges.", "The ground state's Fermi level lies about 0.7 eV above a gap of about 2.0 eV, with 1 electron between them for every 12 atoms.", "The crystal comes out as a metal with its U, which suits insulators: a U favours moments, and an order of charges or orbitals that would open a gap can be missed."]}, "run_times": {"this_property": ["r²SCAN+U single point with independent-particle optics (12 atoms, 576 k-points, 130 bands, k·p interpolation between the k-points, spin-polarised): 33 s on 16 vCPUs (AMD EPYC)."]}}